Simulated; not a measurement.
{"formula": "Ti3Zn3N", "space_group": "Fd-3m", "property": "electron–phonon coupling and superconductivity", "method": {"name": "An attempt at harmonic phonons and their coupling to the electrons by linear response in r²SCAN, without spin–orbit coupling, and then at the isotropic Eliashberg equations, with an assumed μ* of 0.13, the conventional value (arXiv:cond-mat/9604124), which we take at the phonons' root mean square energy", "program": "dft", "known_error": "In our tests on 39 superconductors it gave 0.3 to 5.5 times the measured transition temperature, and typically 1.3 times, on 20 its λ was typically 1.5 times the value inferred from experiment, and a few metals that hardly superconduct, or don't, got transitions of up to 12 K."}, "notes": ["The DFT code relaxed the crystal again in r²SCAN, where its volume is the same. Linear response gave its harmonic phonons and their coupling to the electrons, on a mesh that stands for a supercell 11 Å wide. The electrons' smearing of 0.4 eV, with which the phonons were calculated, can hide a weak charge-density wave. For the sums over the Fermi surface, the phonons and their coupling were interpolated onto a much denser mesh.", "Spin fluctuations are left out, and if they are strong here they would lower the transition, or remove it."], "caution": "Some of these results are doubtful; see the notes after them.", "structure": {"origin_choice": 2, "cell": {"a": 11.4}, "sites": [["Ti", "48f", 0.4445, 0.125, 0.125], ["Zn", "16c", 0, 0, 0], ["Zn", "32e", 0.2089, 0.2089, 0.2089], ["N", "16d", 0.5, 0.5, 0.5]], "relaxed_in": "r²SCAN", "starting_structure": "a calculated one from the Materials Project"}, "values": {"electron_phonon_coupling_lambda": null, "superconducting_temperature_K": null}, "ground_state": {"method": "r²SCAN", "program": "dft", "energy_above_hull_meV_per_atom": 0, "magnetic_order": "antiferromagnetic", "kind_of_order_is_decided_in_this_method": false}, "notes_on_the_results": {"notes": ["No value is given. The ground state has moments, which a run in PBEsol didn't keep, and this calculation is of the crystal without them.", "The run's numbers follow all the same. They may be far off.", "Coupling: λ = 0.44, with 0.70 states per eV per atom at r²SCAN's Fermi level. The phonons that couple have a logarithmic mean of 26.1 meV and a root mean square of 31.6 meV, so λ⟨ω²⟩ = 442 meV². That product goes inversely as the mass of the atoms that move, so it weighs light atoms most, and compares the strength of scattering only between crystals of like masses. The highest phonon is 67.8 meV.", "Phonons under 25.4 meV give half of λ. By wavevector, the 47% of the zone that couples most strongly gives half. The three lowest of the 84 branches give 3%. By the atoms that move, Ti gives 0.23, Zn gives 0.17 and N gives 0.04.", "Transition: the isotropic Eliashberg equations give 0.98 K with an assumed repulsion of μ* = 0.13 at the phonons' root mean square energy, 2.0 K with 0.10 and 0.41 K with 0.16. McMillan's formula gives 1.1 K, and Allen and Dynes's 1.1 K.", "The anisotropic equations, which let the gap vary over the Fermi surface as it can in a clean crystal, and follow the density of states away from the Fermi level, give 1.0 K. At a quarter of that temperature, the middle 90% of the states at the Fermi level have gaps of 0.14 to 0.18 meV, a spread of 24% of their mean.", "The coupling makes the electrons 1 + λ = 1.44 times as heavy, and with that their heat capacity over the temperature is γ = 16.59 mJ/(mol K²) per formula unit. The bands alone give a plasma energy of E = 2.1 eV and a Fermi speed of v = 0.18 × 10⁶ m/s, in the mean over directions. Without defects, the London penetration depth is then ħc√(1 + λ)/E = 112 nm. Mitrović's fit gives a superconducting gap of Δ = 0.15 meV for the isotropic transition, and so a coherence length of ħv/(πΔ(1 + λ)) = 175 nm.", "With an eighth of the points on the mesh for the Fermi surface, λ comes out within 1%, and the transition within 0.1 K. The full mesh's density of states is within 3% of the converged one. The phonons' own mesh wasn't refined. At q = (0.5, 0.5, 0.5) in the reciprocal axes of the cell that is given, where a distortion would double the primitive cell, the phonons are merely interpolated, so an instability there could be missed.", "The remaining notes are on the crystal's structure and ground state.", "The magnetic order is undecided, since the lowest states are too close to rank with confidence. DFT often gives a metal weak moments that the real one lacks, so this one's may not be real."]}, "run_times": {"this_property": ["r²SCAN single point, 2 runs (28 atoms): 15 s (3×3×3 k-mesh) and 31 s (6×6×6 k-mesh) on 4 vCPUs (AMD EPYC).", "r²SCAN relaxation (28 atoms, 5×5×5 k-mesh, 4 steps): 15 s on 16 vCPUs (AMD EPYC).", "r²SCAN DFPT electron–phonon coupling with its ground state, Boltzmann resistivity and Eliashberg equations (28 atoms, 108 k-points, 4-point q-mesh, 2,048-point fine k- and q-mesh): 12 h on 60 vCPUs (Intel Xeon).", "Together these used 731 vCPU-hours."]}}